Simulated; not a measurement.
{"step": "cyclo[CH2CH2CH2CH2CH2CH2]* → cyclo[CH2CH2CH2CH2CH2CH]* + H*", "face": "Mo₃Si(110)", "about": "Part of a network of reactions for the thermal atomic layer deposition of Mo3Si on itself. The slab was cut from the crystal at rev-vdW-DF2's lattice (a = 4.891 Å), and is 6.7 Å thick, with its lowest 44% of atoms held and Si outermost. In rev-vdW-DF2 it had the lowest surface energy of 15 endings of 5 low-index faces that aren't polar, each in its smallest cell, at chemical potentials midway between those of the film's equilibria with its two neighbouring solids. In rev-vdW-DF2's tests of this slab with Cl, CO and an adatom, a finer k-mesh than the energies' moved an energy of adsorption by up to 0.008 eV (0.5%), a wider cell (where the site was the same) by 0.005 eV (0.3%), and more held layers by 0.05 eV (3.1%), where the percentages are of those energies' mean size.", "method": "Plane-wave PAW DFT in our DFT code. rev-vdW-DF2 made the structures and vibrations, from starts that learned potentials proposed, and r²SCAN+rVV10, optB88-vdW and RPBE are single points on those structures. optB88-vdW is close kin to rev-vdW-DF2, so their agreement shows little, and RPBE has no dispersion, so it binds large fragments too weakly. A star marks what is adsorbed. Each fragment is alone in its cell on a clean face, where a film that grows is crowded and rough. Energies are electronic, with no zero-point energy unless they say so. The slab is Mo48Si24, with its lowest 32 atoms held, in a cell of 1.35 nm² by 27.5 Å, with a dipole correction. Its k-mesh is 2×2 shifted for structures and 3×3 shifted for energies, which are extrapolated from a Gaussian smearing of 0.2 eV. Each energy had a search for lower electronic states. rev-vdW-DF2's also tested for a magnet, and the other methods have spin only where it found one. Wavenumbers are with the slab held still, so by the reduced mass the stretch of a bond to one of its atoms is too low, by up to about half where that atom is much the lighter. Reactants and products are each at their lowest found, and apart, from runs that aren't among those timed here. Free molecules and solids were relaxed in rev-vdW-DF2 too, in cells and meshes of their own, and each method has one cutoff for them and the slab. Atoms count as bonded within 1.22 times the sum of their covalent radii plus 0.1 Å, and hollows of different stacking aren't told apart.", "search": "The learned potential PET-MAD began 18 scans and 40 guesses with the bonds half made, and refined the lowest, which it also tried at 24 other places. Another learned potential climbed from 32 copies of the lowest tops. DFT tried 3 of the lowest paths, and a lower one may exist. Moves between sites and conformers are taken to be faster than the step. One calculator jumped between all these structures, which is the likely cause of any warning on its trajectory's energy.", "known_errors": ["Against 15 barriers of small molecules on Ru, Rh, Ir and NiAl, derived from measurements (three are those of functionals that match molecular beams, one of them RPBE), the mean absolute error was 0.41 eV (46% of the mean size) in rev-vdW-DF2, 0.50 (55%) in r²SCAN+rVV10, 0.35 (39%) in optB88-vdW and 0.16 (18%) in RPBE. On average rev-vdW-DF2 put the 7 from the gas 0.56 eV (77%) too low, the 5 splittings on the surface 0.29 eV (31%) too low and the 3 recombinations 0.28 eV (22%) too high. In rev-vdW-DF2, 29 differences between them of over 0.2 eV (0.87 on average) were 58% off, and 86% had the right sign. So rev-vdW-DF2 missed our pass mark (0.2 eV and 25%, with differences under 50% off and 85% right in sign). RPBE met it. Trends between faces are barely tested. No measured case had a halogen, a precursor or a large ligand, or was on Mo or a silicide.", "A random 162 steps were searched again on PET-MAD alone, about three times as hard and from another seed. In rev-vdW-DF2 its top was over 0.1 eV lower (about 14% of a typical barrier) in 24, and that much higher in 11. Only 10 of the lower ones were converged saddles that lead to the products, and those were at most 0.5 eV lower.", "As a test of the program alone, VASP made r²SCAN+rVV10 single points on the same structures for 1099 steps of smaller fragments without spin. Its barriers differed from our DFT code's by a mean 0.004 eV (0.6% of their mean size), and by at most 0.03."], "outcome": "The top is a saddle that was converged on DFT's forces, with a negative curvature along its mode. DFT relaxations from its two sides gave the structures before and after it. Those could stop at 0.05 eV/Å, so either may be a shelf and no true minimum.", "top_above_the_reactants_eV": {"rev-vdW-DF2": 1.25, "r²SCAN+rVV10": 1.36, "optB88-vdW": 1.31, "RPBE": 1.59, "range": "0.34 eV, 25% of their mean size (0.11 eV without RPBE)"}, "top_above_the_free_molecule_eV": {"rev-vdW-DF2": 0.72, "r²SCAN+rVV10": 0.8, "optB88-vdW": 0.68, "RPBE": 1.87, "range": "1.19 eV, 117% of their mean size (0.12 eV without RPBE)", "signs": "agree"}, "reaction_energy_eV": {"rev-vdW-DF2": 0.21, "r²SCAN+rVV10": 0.19, "optB88-vdW": 0.31, "RPBE": 0.62, "range": "0.43 eV, 129% of their mean size (0.12 eV without RPBE)", "signs": "agree"}, "rates": {"about": "By transition-state theory, at kT/h over the highest in free energy of the top and the two sides, with no tunnelling, diffusion or count of equivalent paths. Where two fragments meet, a constant is per site, and is to be multiplied by both coverages. The adsorbate's atoms vibrate harmonically on a rigid slab, with imaginary modes and those under 50 cm⁻¹ raised to that, which understates the entropy of what is loosely bound.", "°C": [200, 300, 400], "forward": {"rev-vdW-DF2_zero_point_change_to_the_top_eV": -0.15, "rev-vdW-DF2_prefactor_over_the_top_at_300_°C_per_s": "7.8e+11", "log10_rate_constant_per_s": {"rev-vdW-DF2": [0.1, 2.2, 3.7], "r²SCAN+rVV10": [-1.0, 1.2, 2.9], "optB88-vdW": [-0.5, 1.7, 3.3], "RPBE": [-3.4, -0.7, 1.2], "range": [3.5, 2.9, 2.5], "range_without_RPBE": [1.1, 1.0, 0.8]}}, "backward": {"rev-vdW-DF2_zero_point_change_to_the_top_eV": -0.02, "rev-vdW-DF2_prefactor_over_the_top_at_300_°C_per_s": "1.4e+13", "log10_rate_constant_per_s": {"rev-vdW-DF2": [2.2, 4.1, 5.5], "r²SCAN+rVV10": [0.9, 3.1, 4.6], "optB88-vdW": [2.7, 4.6, 5.9], "RPBE": [3.0, 4.8, 6.1], "range": [2.1, 1.7, 1.5], "range_without_RPBE": [1.8, 1.5, 1.3]}}, "from_the_gas": {"about": "Of an ideal gas that is trapped at every collision, and then either leaves or takes this step, on 15 sites a nm².", "collisions_per_site_and_s_at_10_Pa": [8800.0, 8000.0, 7400.0], "log10_chance_per_collision": {"rev-vdW-DF2": [-10.2, -9.0, -8.0], "r²SCAN+rVV10": [-11.0, -9.6, -8.6], "optB88-vdW": [-9.7, -8.6, -7.7], "RPBE": [-22.4, -19.0, -16.6], "range": [12.7, 10.4, 8.9], "range_without_RPBE": [1.3, 1.0, 0.9]}}}, "in_rev-vdW-DF2": {"apart": {"cyclo[CH2CH2CH2CH2CH2CH2]*": "no bond to the slab", "cyclo[CH2CH2CH2CH2CH2CH]*": "C to 1 Si", "H*": "H to 3 Mo"}, "along_the_path": {"before": {"eV_against_the_top_on_the_structures_mesh": -1.24, "parting_C4–H5_Å": 1.13, "bonded": "no bond to the slab"}, "top": {"eV_against_the_top_on_the_structures_mesh": 0.0, "parting_C4–H5_Å": 2.29, "bonded": "C to 1 Mo; H to 1 Mo and 1 Si"}, "after": {"eV_against_the_top_on_the_structures_mesh": -0.07, "parting_C4–H5_Å": 2.61, "bonded": "C to 1 Mo; H to 2 Mo and 1 Si"}}, "at_the_top": {"bonds_to_the_slab_Å": {"C4–Mo(s)": [2.35], "H5–Si(s)": [1.66], "H5–Mo(s)": [1.84]}, "own_bonds_Å": {"C1–C4": 1.54, "C4–C7": 1.54, "C7–C10": 1.53, "C10–C13": 1.53, "C1–C16": 1.53, "C13–C16": 1.53}, "bader_charge_e": -0.82, "bader_charges_e": {"C1": 0.03, "C4": -0.23, "C7": 0.04, "C10": 0.04, "C13": 0.05, "C16": 0.04}, "work_function_eV": {"clean": 4.7, "with_it": 4.5}, "d_band_centre_of_the_bonded_atoms_when_clean_eV": -0.28, "largest_move_of_a_slab_atom_Å": 0.3, "wavenumbers_cm-1": "266i 47 60 77 111 176 189 294 327 410 424 453 579 750 772 818 844 849 889 954 1007 1019 1046 1071 1074 1099 1113 1218 1236 1237 1245 1254 1300 1308 1309 1329 1332 1393 1402 1410 1416 1430 1440 2802 2850 2853 2885 2902 2911 2920 2949 2951 2954 2963", "structure_Å": "C1 0.00 0.00 2.84; H2 -0.59 -0.08 3.78; H3 -0.14 -0.96 2.32; C4 -0.60 1.16 2.03; H5 1.19 1.39 0.62; H6 -1.70 1.05 2.09; C7 -0.25 2.49 2.73; H8 -0.59 3.36 2.15; H9 -0.81 2.53 3.69; C10 1.24 2.66 3.07; H11 1.39 3.62 3.58; H12 1.84 2.71 2.14; C13 1.73 1.50 3.93; H14 2.81 1.61 4.15; H15 1.21 1.53 4.90; C16 1.46 0.16 3.25; H17 1.76 -0.68 3.90; H18 2.13 0.08 2.36; Mo(s) -0.38 1.12 -0.30; Si(s) 2.02 0.11 -0.03"}}, "notes": ["In RPBE the reactant lies above the free molecule at this structure, so that method's rates here mean little.", "No barrier was sought between the gas and its adsorbed state."], "run_times": ["a search for a fragment's poses with the learned potential PET-MAD (90 atoms): 812 s on 16 vCPUs (Intel Xeon).", "a search for a step's saddles with the learned potential PET-MAD (90 atoms): 1,088 s on 16 vCPUs (AMD EPYC).", "rev-vdW-DF2 search for a saddle and its ends in our DFT code, with the learned potential PET-MAD choosing the steps (90 atoms): 933 s on 16 vCPUs (AMD EPYC).", "rev-vdW-DF2 relaxation of a slab in our DFT code (72 atoms): 31 s on 16 vCPUs (AMD EPYC).", "rev-vdW-DF2 single point on a slab in our DFT code, with a search for lower electronic states, 3 runs (72 to 90 atoms): 31 to 477 s each on 16 vCPUs (AMD EPYC).", "r²SCAN+rVV10 single point on a slab in our DFT code, with a search for lower electronic states, 2 runs (72 to 90 atoms): 187 to 218 s each on 16 vCPUs (AMD EPYC).", "optB88-vdW single point on a slab in our DFT code, with a search for lower electronic states, 2 runs (72 to 90 atoms): 71 to 76 s each on 16 vCPUs (AMD EPYC).", "RPBE single point on a slab in our DFT code, with a search for lower electronic states, 2 runs (72 to 90 atoms): 44 to 62 s each on 16 vCPUs (AMD EPYC).", "searches for saddles and their ends with a learned potential, and not DFT (90 atoms): 20 s on one shared H100.", "rev-vdW-DF2 force constants of an adsorbate by finite differences in our DFT code, 3 runs (90 atoms): 583 to 975 s each on 16 vCPUs (AMD EPYC)."]}